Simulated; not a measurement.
{"formula": "Ru2SnGe", "space_group": "P4/mmm", "property": "orbital make-up of the electronic states", "method": {"name": "r²SCAN, with Löwdin's projections of the states", "program": "our DFT code", "known_error": "In our tests on 61 crystals, our DFT code and VASP agreed within 0.05 eV on a centre and 1 point on a share nine times in ten, but another choice of orbitals often changes a share by 10 to 60% of itself, and typically moves a centre by 0.1 eV, or by 0.3 for an early metal's d and 0.7 for a metal's p."}, "notes": ["Our DFT code projects the states on free atoms' orbitals, made orthogonal by Löwdin's method, and our own script averages over energy, so counts and shares are approximate.", "A shell's centre is the mean energy of the middle 80% of its filled states, over all its element's atoms, and its marks are the means around their 10% and 90% points. Its count includes its share of the bonds, so a formally empty shell has one too.", "Energies are from the Fermi level, and states are counted down to −12 eV, or −17 for Sn 5s, Sn 5p, Ge 4s and Ge 4p. A shell may have gaps between its marks, so its centre is a mean and needn't be a level. Weight in a distant band can pull a mark far out, and the centre too.", "Densities of states are of both spins, and are converged to about 5%, except beside narrow peaks and in dips. Those at the Fermi level are averaged over about 0.1 eV, so beside a steep edge they take in its tail.", "The rest of the states lies in shells that aren't named, such as most elements' outer s, or in no orbital, as between the atoms. Most metals' empty p shells aren't projected on, so their neighbours' counts and shares take in part of that weight.", "These states are calculated without spin–orbit coupling, which would split Sn 5p."], "structure": {"cell": {"a": 3.094, "c": 6.302}, "sites": [["Ru", "2g", 0, 0, 0.2686], ["Sn", "1c", 0.5, 0.5, 0], ["Ge", "1d", 0.5, 0.5, 0.5]], "relaxed_in": "r²SCAN", "starting_structure": "a calculated one from the Alexandria database"}, "values": {"filled_shells": {"Ru 4d": {"electrons_per_atom": 7.6, "centre_eV": -2.79, "lower_mark_eV": -5.9, "upper_mark_eV": -1.1}, "Sn 5s": {"electrons_per_atom": 1.2, "centre_eV": -9.0, "lower_mark_eV": -11.3, "upper_mark_eV": -3.6}, "Sn 5p": {"electrons_per_atom": 2.4, "centre_eV": -5.02, "lower_mark_eV": -9.2, "upper_mark_eV": -1.8}, "Ge 4s": {"electrons_per_atom": 1.3, "centre_eV": -9.88, "lower_mark_eV": -11.8, "upper_mark_eV": -4.1}, "Ge 4p": {"electrons_per_atom": 2.5, "centre_eV": -4.83, "lower_mark_eV": -8.4, "upper_mark_eV": -2.0}}, "states_at_the_fermi_level_per_eV_per_atom": 0.19, "mean_states_per_eV_per_atom_in_ranges_from_the_fermi_level": {"−1.5 to 0 eV": 0.6, "−0.3 to 0 eV": 0.2, "0 to 0.3 eV": 0.23, "0 to 1.5 eV": 0.61}, "shares_at_the_fermi_level_percent": {"Ru 4d": 64, "Sn 5p": 12, "Ge 4s": 8, "Ge 4p": 5, "Sn 5s": 5, "the rest": 7}, "states_at_the_fermi_level_per_eV_per_atom_of_its_element": {"Ru 4d": 0.24, "Sn 5s": 0.036, "Sn 5p": 0.089, "Ge 4s": 0.057, "Ge 4p": 0.041}}, "ground_state": {"method": "r²SCAN", "program": "our DFT code", "energy_above_hull_meV_per_atom": 92, "magnetic_order": "none"}, "notes_on_the_results": {"notes": ["Within 1.5 eV of the Fermi level the density of states, per eV and atom and averaged over about 0.1 eV, is highest (1.27) at the lower end of that range. Within 1.5 eV of the Fermi level it is lowest (0.18) at −0.05 eV."]}, "run_times": {"this_property": ["Our DFT code, r²SCAN single point with density of states (4 atoms, 726 k-points, 4,851-point k-mesh for the density of states): 25 s on 4 vCPUs (Intel Xeon)."]}}